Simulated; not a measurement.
{"formula": "NdHO", "space_group": "P4/nmm", "property": "electronic permittivity and Born charges", "method": {"name": "HSE06 perturbation theory, with the ions held, on the structure from r²SCAN", "program": "our DFT code", "known_error": "In our tests of HSE06 on 19 crystals without moments, the electronic permittivity was typically 2% from the measured one, and at worst 35% too low, but no tested crystal was molecular or hydrogen-bonded or had 4f in the core."}, "notes": ["The indices and the reflectance, at normal incidence, hold well below the gap and above the vibrations, and the polarisability is by Clausius and Mossotti's relation. A single permittivity is a mean over directions, and the single index and the reflectance follow from the mean electronic permittivity. The principal indices are listed lowest first, and the birefringence is their spread.", "Tensors have x along a and y in the plane of a and b, and a Born tensor is that of the atom at its site's listed position, with a row for each direction of the field. An element's sites are numbered in the structure's order.", "The structure's stability wasn't tested in HSE06.", "The remaining notes are on the crystal's structure and ground state.", "A real form can lie above another if it is made at high pressure or temperature. DFT can also misrank two forms, as r²SCAN puts rutile above anatase, and hcp Co above bcc.", "Nd is calculated as trivalent, with its 4f electrons held in the core, so their moment and levels are left out. Its PAW file is pslibrary's, regenerated with an added f projector that was set by agreement with VASP.", "The gap in r²SCAN is usually too narrow, but the 4f levels that are left out, above all Pr's and Tb's, can really lie inside a wide gap, and make the real one narrower still."], "caution": "The crystal's structure or ground state is in some doubt; see the notes after the results.", "values": {"electronic_permittivity": 4.32, "refractive_index": 2.08, "principal_refractive_indices": [2.058, 2.089, 2.089], "birefringence": 0.031, "reflectance_below_the_gap": 0.123, "electronic_polarisability_Å3_per_formula_unit": 5.45, "electronic_permittivity_tensor": [[4.37, 0, 0], [0, 4.37, 0], [0, 0, 4.24]], "born_charges_e": [{"site": "Nd1", "mean": 3.88, "tensor": [[3.8, 0, 0], [0, 3.8, 0], [0, 0, 4.05]]}, {"site": "Nd2", "mean": 3.68, "tensor": [[3.89, 0, 0], [0, 3.89, 0], [0, 0, 3.25]]}, {"site": "Nd3", "mean": 3.84, "tensor": [[3.89, 0.03, -0.27], [0.03, 3.89, -0.27], [-0.44, -0.44, 3.74]]}, {"site": "O", "mean": -2.76, "tensor": [[-2.7, 0, 0], [0, -2.88, 0.2], [0, 0.15, -2.69]]}, {"site": "H", "mean": -1.05, "tensor": [[-1.16, 0, 0], [0, -0.99, -0.1], [0, -0.01, -1.0]]}]}, "structure": {"origin_choice": 2, "cell": {"a": 7.894, "c": 5.575}, "sites": [["Nd", "2a", 0.75, 0.25, 0], ["Nd", "2c", 0.25, 0.25, 0.0538], ["Nd", "4e", 0, 0, 0.5], ["O", "8i", 0.25, 0.5147, 0.2561], ["H", "8i", 0.25, 0.0206, 0.7529]], "relaxed_in": "r²SCAN", "starting_structure": "a calculated one from the Materials Project"}, "ground_state": {"method": "r²SCAN", "program": "our DFT code", "energy_above_hull_meV_per_atom": 25, "magnetic_order_without_4f_moments": "none"}, "notes_on_the_results": {"notes": ["The remaining notes are on the crystal's structure and ground state.", "The crystal lies 25 meV per atom above another structure of this formula, one from our own calculations in space group P-62m."]}, "run_times": {"this_property": ["Our DFT code, HSE06 single point (24 atoms, 16 k-points): 50 s on 16 vCPUs (AMD EPYC).", "Our DFT code, HSE06 DFPT permittivity and Born charges with their ground state (24 atoms, 16 k-points): 5.6 min on 16 vCPUs (AMD EPYC).", "Together these used 1.7 vCPU-hours."]}}